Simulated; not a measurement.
{"series": "Capture at the levels of v_S in zinc-blende ZnS", "what_changes": "the charge", "about": "These values are gathered from the members' own records, and the series may have further members that aren't given here. A pair of members is compared in the methods that have both. The methods disagree on it if two put it in opposite orders, each by more than any stated margin, and it's otherwise too close to tell if one is within that margin. Signs are counted likewise. A percentage is null where the mean size is within the margin. Agreement between methods doesn't show that they're right.", "quantities": [{"quantity": "the level above the valence band, in eV", "methods_and_checks": ["DFT, in supercells of 120 to 224 sites, with the screened hybrid HSE06, r²SCAN with 1/ε∞ of exact exchange (DD-r²SCAN), the middle-range hybrid HISS and plain r²SCAN. Each has its own band edges and its own curves, along the line between the two charges' minima. A small v is a vacancy. HSE06's levels passed their lab check, missing 55 measured ones, mostly in Si, Ge and GaN, by 0.13 eV on average (10% of the gap), while HISS's and r²SCAN's failed it. HSE06's differences within a host missed by 0.14 eV, nearly their own mean size, its only three in oxides were about 0.4 eV too shallow, and no gate oxide or silicon nitride was checked."], "members": [{"member": "(+2/+1)", "note": "+1 is never the stable charge.", "HSE06": 2.04, "DD-r²SCAN": 2.3, "HISS": 2.43, "r²SCAN": 1.59}, {"member": "(+1/0)", "note": "+1 is never the stable charge. Its own record has further notes.", "HSE06": 1.22, "DD-r²SCAN": 1.53, "HISS": 1.7, "r²SCAN": 0.77}, {"member": "(0/-1)", "HSE06": 3.1, "DD-r²SCAN": 3.28, "HISS": 3.51, "r²SCAN": 2.47}, {"member": "(-1/-2)", "HSE06": 3.14, "DD-r²SCAN": 3.37, "HISS": 3.47, "r²SCAN": 2.55}], "agreement": {"margin": 0.03, "all methods": {"on_each_member's_sign": {"agree": 4, "disagree": 0}, "on_each_pair's_order": {"agree": 5}}, "DD-r²SCAN against HSE06": {"on_each_member's_sign": {"agree": 4, "disagree": 0}, "on_each_pair's_order": {"agree": 6, "disagree": 0}, "mean_difference": 0.245, "mean_absolute_difference_as_percent_of_the_mean_size": 10.3, "mean_absolute_difference_in_changes_between_members_as_percent_of_their_mean_size": 6.2}, "HISS against HSE06": {"on_each_member's_sign": {"agree": 4, "disagree": 0}, "on_each_pair's_order": {"agree": 5}, "mean_difference": 0.402, "mean_absolute_difference_as_percent_of_the_mean_size": 16.9, "mean_absolute_difference_in_changes_between_members_as_percent_of_their_mean_size": 6.9}, "r²SCAN against HSE06": {"on_each_member's_sign": {"agree": 4, "disagree": 0}, "on_each_pair's_order": {"agree": 6, "disagree": 0}, "mean_difference": -0.53, "mean_absolute_difference_as_percent_of_the_mean_size": 22.3, "mean_absolute_difference_in_changes_between_members_as_percent_of_their_mean_size": 10.0}}}, {"quantity": "the mean of the two charges' relaxation energies, in eV", "methods_and_checks": ["DFT, in supercells of 120 to 224 sites, with the screened hybrid HSE06, r²SCAN with 1/ε∞ of exact exchange (DD-r²SCAN), the middle-range hybrid HISS and plain r²SCAN. Each has its own band edges and its own curves, along the line between the two charges' minima. A small v is a vacancy. These missed their lab check: 20 in HSE06, mostly in GaN, were too large by 0.17 eV on average (53% of their mean), as an offset and not a factor, though changes within a host were good to 28%."], "members": [{"member": "(+2/+1)", "note": "+1 is never the stable charge.", "HSE06": 1.02, "DD-r²SCAN": 1.02, "r²SCAN": 0.94}, {"member": "(+1/0)", "note": "+1 is never the stable charge. Its own record has further notes. r²SCAN's rests on an extended curve.", "HSE06": 1.26, "DD-r²SCAN": 1.34, "HISS": 1.37, "r²SCAN": 1.24}, {"member": "(0/-1)", "note": "HSE06's, DD-r²SCAN's, HISS's and r²SCAN's rest on an extended curve.", "HSE06": 0.77, "DD-r²SCAN": 0.86, "HISS": 0.88, "r²SCAN": 0.75}, {"member": "(-1/-2)", "HSE06": 0.57, "DD-r²SCAN": 0.61, "HISS": 0.65, "r²SCAN": 0.52}]}, {"quantity": "the classical barrier to capturing an electron, in eV, where the level is in the gap and the curves give one under 2.5", "methods_and_checks": ["DFT, in supercells of 120 to 224 sites, with the screened hybrid HSE06, r²SCAN with 1/ε∞ of exact exchange (DD-r²SCAN), the middle-range hybrid HISS and plain r²SCAN. Each has its own band edges and its own curves, along the line between the two charges' minima. A small v is a vacancy. These missed their lab check: half of 16 in HSE06 were 0.12 to 2.3 eV where the measured activation energy is under 0.09, so a high one doesn't show that the real capture is slow."], "members": [{"member": "(+2/+1)", "note": "+1 is never the stable charge. HSE06's, DD-r²SCAN's and r²SCAN's rest on an extended curve.", "HSE06": 0.06, "r²SCAN": 0.03}, {"member": "(+1/0)", "note": "+1 is never the stable charge. Its own record has further notes."}, {"member": "(0/-1)", "note": "DD-r²SCAN's rests on an extended curve.", "HSE06": 0.09, "DD-r²SCAN": 0.01, "HISS": 0.07}, {"member": "(-1/-2)", "HSE06": 0.05, "DD-r²SCAN": 0.0, "HISS": 0.02, "r²SCAN": 0.07}]}, {"quantity": "the classical barrier to capturing a hole, in eV, where the level is in the gap and the curves give one under 2.5", "methods_and_checks": ["DFT, in supercells of 120 to 224 sites, with the screened hybrid HSE06, r²SCAN with 1/ε∞ of exact exchange (DD-r²SCAN), the middle-range hybrid HISS and plain r²SCAN. Each has its own band edges and its own curves, along the line between the two charges' minima. A small v is a vacancy. These missed their lab check: half of 16 in HSE06 were 0.12 to 2.3 eV where the measured activation energy is under 0.09, so a high one doesn't show that the real capture is slow."], "members": [{"member": "(+2/+1)", "note": "+1 is never the stable charge. HSE06's rests on an extended curve.", "r²SCAN": 0.08}, {"member": "(+1/0)", "note": "+1 is never the stable charge. Its own record has further notes. DD-r²SCAN's and HISS's rest on an extended curve.", "HSE06": 0.0, "DD-r²SCAN": 0.01, "HISS": 0.02, "r²SCAN": 0.06}, {"member": "(0/-1)", "note": "HSE06's is over 2.5."}, {"member": "(-1/-2)", "note": "HSE06's is over 2.5."}]}]}